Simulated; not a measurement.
{"formula": "Cs3Er3US8", "space_group": "R-3m", "property": "effective masses", "method": {"name": "r²SCAN+rVV10 without spin–orbit coupling or phonons, as the bare bands' conductivity masses, averaged over each edge's carriers at 300 K", "program": "Our DFT code and BoltzTraP2 26.3.1"}, "notes": ["A carrier's mass is the harmonic mean over directions.", "The distance to the next band is the least at one k-point, among the states within 0.1 eV of the edge.", "The masses are averaged over magnetic domains.", "Real 4f levels, which are left out, can lie within the gap, and then take the place of a band edge.", "The moments are held in their order, which a real crystal may have lost at 300 K. Another order, even of nearly the same energy, can halve or double a heavy mass.", "Values are capped at 50 mₑ. A heavier mass is only rough, and the interpolation's noise can make it far too light.", "In reality an actinide's 5f bands are much changed by spin–orbit coupling and by correlation, which are left out, so the figures for any edge that is made of them are only a rough guide.", "The remaining notes are on the crystal's structure and ground state.", "Er is calculated as trivalent, with its 4f electrons held in the core, so their moment and levels are left out. Its PAW file is pslibrary's, regenerated with an added f projector that was set by agreement with VASP.", "A partly filled 5f shell has several states in r²SCAN, and a calculation can end in one that is up to 0.1 eV per atom above the lowest, with another gap and another ranking of the magnetic orders.", "The ground state's moments on uranium are the spins alone, without the orbital moments that spin–orbit coupling brings. The real moments on uranium, and their order, may be quite different, or they may vanish.", "r²SCAN puts the filled 5f levels of uranium too high and the empty ones too low, so the real gap may be much wider than r²SCAN's.", "r²SCAN+rVV10 can choose the wrong magnetic order, or give one to a crystal that really has none."], "caution": "Some of these results are doubtful; see the notes after them.", "values": {"electron_mass_mₑ": 4.7, "electron_masses_by_direction_mₑ": {"in the ab plane": 3.2, "along c": "over 50"}, "electron_density_of_states_mass_mₑ": 6.4, "effective_density_of_conduction_states_at_300_K_per_cm3": 4e+20, "distance_to_the_next_conduction_band_of_its_spin_eV": 0.03, "hole_mass_mₑ": 15, "hole_masses_by_direction_mₑ": {"in the ab plane": 10, "along c": "over 50"}, "hole_density_of_states_mass_mₑ": 7.5, "effective_density_of_valence_states_at_300_K_per_cm3": 5.2e+20, "distance_to_the_next_valence_band_of_its_spin_eV": 0.06}, "structure": {"cell": {"a": 7.972, "c": 24.387}, "sites": [["Cs", "9d", 0.5, 0, 0.5], ["Er", "9e", 0.5, 0, 0], ["U", "3a", 0, 0, 0], ["S", "6c", 0, 0, 0.2739], ["S", "18h", 0.1664, 0.8336, 0.0599]], "relaxed_in": "r²SCAN+rVV10", "starting_structure": "a calculated one from the Alexandria database"}, "ground_state": {"method": "r²SCAN+rVV10", "program": "our DFT code", "energy_above_hull_meV_per_atom": 0, "magnetic_order_without_4f_moments": "antiferromagnetic"}, "notes_on_the_results": {"notes": ["Electrons: 3.20 mₑ in the ab plane and 150 along c, with a harmonic mean of 4.75. Their density-of-states mass, with all bands and valleys, is 6.35 mₑ. At the edge's own wavevector, the next band of its spin lies 0.09 eV higher. Among the states within 0.1 eV of the edge, that vertical distance falls to about 0.03 eV.", "Holes: 10.1 mₑ in the ab plane and 250 along c, with a harmonic mean of 14.8. Their density-of-states mass, with all bands and valleys, is 7.52 mₑ. At the edge's own wavevector, the next band of its spin lies 0.18 eV lower. Among the states within 0.1 eV of the edge, that vertical distance falls to about 0.06 eV.", "HSE06 puts a band edge in another valley, so the masses may differ from these.", "The gap of these bands, 0.81 eV, is well under HSE06's, 2.63, so their edges may be other states than the real ones, or have other shapes.", "The magnetic cell is twice as large as the crystal's primitive cell. That folds the bands, so the next band can be the same one, brought from another wavevector.", "The remaining notes are on the crystal's structure and ground state.", "A further run in VASP shows that spin–orbit coupling may open, close or invert a gap in the ground state."], "on_the_method": {"known_error": "We have no test on magnets or on bands as narrow as its electrons' and holes', whose masses depend strongly on the functional, and whose real carriers often hop as small polarons."}}, "run_times": {"this_property": ["Our DFT code, r²SCAN+rVV10 single point with band energies, 5 runs (30 atoms, 48 k-points, spin-polarised): from 91 s (bands at 22 k-points) to 7.4 min (bands at 320 k-points) on 16 vCPUs (Intel Xeon), summing to 21 min.", "BoltzTraP2, band interpolation and Boltzmann transport (30 atoms, 10 bands, 201 irreducible k-points): 3 s on 4 vCPUs (AMD EPYC).", "Together these used 5.5 vCPU-hours."]}}